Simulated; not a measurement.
{"reaction": "[Sn(HPO₄)(OH)₃(H₂O)₂]⁻ + 2 H⁺ + 2 e⁻ ⇌ [Sn(HPO₄)(OH)(H₂O)]⁻ + 3 H₂O", "what": "Reduction of Sn(IV) with 1 × phosphate, at a net charge of −1, to Sn(II), with a proton for each electron", "ligand": {"name": "phosphate", "as_a_neutral_molecule": "H₃PO₄", "SMILES_without_its_movable_protons,_and_with_its_donors_numbered": "[O-:1]P([O-:2])([O-:3])=[O:4]"}, "about": "An equilibrium in water at 25 °C and infinite dilution, of the sort that decides what wet etches, cleans and polishes dissolve and keep in solution. A complex here has one central atom, and is given in its lowest form found, with whatever number of bound waters that has. Ions and ligands are crossed to fill series, so many of these species would really precipitate, polymerise or react further, or form too slowly to be seen, and none of that is considered.", "series": ["Reduction of M(IV) with 1 × phosphate, at a net charge of −1, to M(II), with a proton for each electron", "Reduction of Sn(IV) with 1 × L, at a net charge of −1, to Sn(II), with a proton for each electron", "Reduction of Sn(IV) with n × phosphate, at a net charge of −1, to Sn(II), with a proton for each electron", "Reduction of Sn(IV) with 1 × phosphate, at a net charge of q, to Sn(II), with a proton for each electron"], "method": {"solvent": "There are two models of the water, both inside a continuum. The fuller one gives each solute 12 explicit outer waters, beyond any that are bound to its centre. The other has no outer waters. The continuum has no hydrogen bonds, and hydrates small or highly charged ions too weakly, so without outer waters a reaction that neutralises charge is often too favourable by many powers of ten.", "structures": "The learned potential OrbMol-v2, with a cheap continuum and corrections from DFT, searched the number of bound waters, the donors, the protons' places, the shape and the conformation. The lowest forms were then relaxed in B3LYP-D4 by PySCF, in C-PCM water with SMD's radii, with def2-SVP on H to F, def2-TZVP on heavier atoms (less the main groups' f functions), and diffuse functions on N, chalcogens and halogens. They were ranked by their free energy in ωB97M-V, the main method, less 8 kJ/mol for each bound water, which is our estimate of its gain from outer waters. The lowest was given outer waters, as were any close second and any likely form with one or two more bound waters, which may last only among outer ones. The lowest of those was then taken, by that method and the potential's vibrations, or by DFT's own where those were in doubt. It's used in every method. The model with no outer waters uses the form from which that cluster was begun, which needn't be its own lowest. Except under its clusters, a species is described below as it is with no outer waters.", "outer_waters": "The learned potential searched about 250 arrangements of the outer waters on that form, and B3LYP-D4 relaxed the whole of the likeliest cluster in which the solute keeps its protons and ligands. Its vibrations are from one-sided differences of DFT's forces, less the potential's estimate of their anharmonic error. A solute X has the chemical potential of X(H₂O)₁₂, less that of (H₂O)₁₂ at a twelfth of the liquid's concentration. One minimum so stands for the liquid's many arrangements. Bound waters may come off as it relaxes, which leaves more than 12 outer ones, and those further ones are subtracted at water's own chemical potential. The solute's conformation isn't searched again among the waters, so it may keep an inner hydrogen bond that they would really open. A free ligand, or an ion with only water's ligands, usually has the mean of two or three independent searches. Any CCSD(T) value with outer waters is ωB97M-V's, plus what CCSD(T) changes in the reaction without them, in which each proton is for this counted as H₃O⁺ less H₂O. There is none if a species has another form among the waters.", "free_energies": "All methods share the terms for nuclear motion: a rigid rotor with B3LYP-D4's unscaled harmonic vibrations, from differences of its forces, with Grimme's free-rotor entropy for modes under about 100 cm⁻¹. Small imaginary wavenumbers, which waters' nearly free turns often give, count as real. The terms include the spin's multiplicity and the symmetry number, which for a complex and its clusters is that of its donors on the nearest ideal polyhedron, halved if it's chiral and its ligand isn't. A linear complex has the whole molecule's, if that is larger. Other forms, conformers and orbital degeneracy aren't counted. Solutes are at 1 mol/L, and water is the pure liquid.", "energies": "Final energies are single points by PySCF, in the def2-TZVPD basis with density fitting, in SMD's continuum of water at 25 °C, with SMD18's radii for Br and I and at least 2 Å for each metal. Elements past Kr have def2's scalar-relativistic core potentials, and there is no other relativity, no spin–orbit coupling and no counterpoise correction. The second continuum is C-PCM, with 1.2 times the van der Waals radii (1.32 Å for H, and at least 2.4 Å for metals) and no surface tensions. The values in a vacuum are on the same structures. There most ions with two or more negative charges don't bind their last electrons, which only the basis holds in. CCSD(T) is a composite estimate of its basis limit in a vacuum, with ωB97M-V's solvation energy added: Hartree–Fock in quadruple zeta, MP2's correlation extrapolated from triple and quadruple zeta (both by PySCF), and Psi4's DLPNO-CCSD(T) less its local MP2 in triple zeta, with its normal cut-offs, but for a tight one on pairs and looser ones on triples. The bases are jun-cc-pV(n+d)Z for H, B to F and Al to Cl, cc-pwCVnZ for the d block, and aug-cc-pwCVnZ less its highest diffuse shell for the heavier p block, with core potentials from Cu on. The d block's outer cores and the heavier p block's d shells are correlated, and other cores are frozen. On 14 small reactions of ours, the local approximation was 0.014 eV (0.6% of their mean size) from canonical CCSD(T) on average, and at most 0.04 eV (3%), and bound every complex a little too weakly. ωB97M-V was repeated in def2-QZVPPD, as a check of the basis. Psi4 repeated ωB97M-V as a second code, with PCMSolver's IEF-PCM on the same spheres, in the median of five tilings. It began from PySCF's orbitals in a small basis, and took from PySCF SMD's surface tensions and any core potentials' integrals.", "water": "With outer waters, a water molecule's chemical potential is the step from (H₂O)₁₂ to (H₂O)₁₃, by the means of about 16 searches of each. Without them, it's that of one molecule in the continuum, at 55.34 mol/L.", "electrons": "The electron is at the standard hydrogen electrode, with H₂ gas at 1 bar calculated in the same method.", "properties": "Charges, spins and Wiberg's bond orders are of ωB97M-V's orbitals in SMD, in intrinsic atomic orbitals that are built on the free atoms' Hartree–Fock orbitals. The frontier levels are that calculation's too, where the lowest empty one is often a diffuse state, and the dipole is about the centre of mass.", "tests": "Of 464 species that were searched again with twice the starts, 13 came out over 14 kJ/mol lower with outer waters, which is 2.5 powers of ten in a constant, and 13 as much higher. The largest fall was 25 kJ/mol. Of 925 searches of outer waters on ions that had several, 1 ended over 25 kJ/mol above their middle one, or the lower of two. Such a stray is left out, but wouldn't be noticed in a complex with a ligand, which nearly always has only one. In 189 reactions with no outer waters, ωB97M-V/def2-QZVPPD was 2.9 kJ/mol from the main method on average (4.2% of their free energies' mean size). In 189 reactions with no outer waters, ωB97M-V by Psi4 was 0.9 kJ/mol from the main method on average (1.3% of their free energies' mean size).", "runs": "The runs below include those on rival forms, whose warnings needn't apply to the forms that are used."}, "results": [{"model": "with 12 outer waters", "equation": "[Sn(HPO₄)(OH)₃(H₂O)₂]⁻ + 2 H⁺ + 2 e⁻ ⇌ [Sn(HPO₄)(OH)(H₂O)]⁻ + 3 H₂O", "known_error": "Against 76 potentials that were measured, or follow from measured constants, ωB97M-V's values with 12 outer waters were 0.20 V off on average (34% of their mean size), with a mean error of +0.12. The other methods' average misses were: PBE0-D3(BJ) 0.19, r²SCAN-D4 0.31, CCSD(T) 0.08 (on 12). Between like-charged cases that differ only in the ion or the ligand, the 104 changes were off by 35% of their measured mean size, and 96% of the 83 of 0.2 V or more had the right sign. Within one oxidation state, the 46 changes were off by 14% of their measured mean size, and 100% of the 35 of 0.2 V or more had the right sign. The check of ωB97M-V, whose marks were 0.3 V, 50% and 85%, was passed. For the 6 with this case's charges, the mean error was +0.17, with a standard deviation of 0.39. For the 4 with this ion, the mean error was −0.08. For the 2 with this ligand, the mean error was −0.11.", "scatter": "Independent searches of one solute's outer waters scatter by about 6 kJ/mol, which here is a standard deviation of about 0.04 in the value.", "standard potential against the hydrogen electrode, in V": {"ωB97M-V": 0.05, "PBE0-D3(BJ)": 0.19, "r²SCAN-D4": 0.0, "CCSD(T)": 0.04}, "agreement": "The 4 methods agree in sign, and span 0.19. They share the structures and the model of the water, whose errors aren't in that spread."}, {"model": "with no outer waters", "equation": "[Sn(HPO₄)(OH)₃(H₂O)₂]⁻ + 2 H⁺ + 2 e⁻ ⇌ [Sn(HPO₄)(OH)(H₂O)]⁻ + 3 H₂O", "known_error": "Against 76 potentials that were measured, or follow from measured constants, ωB97M-V's values with no outer waters were 0.47 V off on average (83% of their mean size), with a mean error of +0.43. The other methods' average misses were: PBE0-D3(BJ) 0.36, r²SCAN-D4 0.27, LC-ωPBE-D3(BJ) 0.44, CCSD(T) 0.29 (on 12). Between like-charged cases that differ only in the ion or the ligand, the 104 changes were off by 29% of their measured mean size, and 99% of the 83 of 0.2 V or more had the right sign. Within one oxidation state, the 46 changes were off by 18% of their measured mean size, and 100% of the 35 of 0.2 V or more had the right sign. The check of ωB97M-V, whose marks were 0.3 V, 50% and 85%, was missed. For the 6 with this case's charges, the mean error was +0.29, with a standard deviation of 0.45. For the 4 with this ion, the mean error was +0.70. For the 2 with this ligand, the mean error was +0.31.", "standard potential against the hydrogen electrode, in V": {"ωB97M-V": 0.32, "PBE0-D3(BJ)": 0.39, "r²SCAN-D4": 0.21, "LC-ωPBE-D3(BJ)": 0.24, "CCSD(T)": 0.3}, "agreement": "The 5 methods agree in sign, and span 0.18, or 56% of ωB97M-V's value. They share the structures and the model of the water, whose errors aren't in that spread.", "in_another_continuum": {"ωB97M-V in C-PCM": 0.27}, "repeats": {"ωB97M-V": 0.317, "ωB97M-V/def2-QZVPPD": 0.324, "ωB97M-V by Psi4": 0.318}}], "change_per_unit_of_pH_V": -0.059, "free_energy's_parts_kJ_per_mol, with H₂ as the reductant": {"ωB97M-V energy in a vacuum": 100.3, "ωB97M-V SMD solvation": -122.4, "B3LYP-D4 nuclear motion, with spin and symmetry": -39.1, "total with no outer waters": -61.3, "ωB97M-V change to the model with outer waters": 51.1, "total with 12 outer waters": -10.2}, "species": [{"species": "[Sn(HPO₄)(OH)₃(H₂O)₂]⁻", "spin": "singlet", "coordination_number": 6, "shape": "octahedral", "opposite_each_other": ["H₂O and OH", "H₂O and OH", "OH and phosphoryl O of HPO₄"], "bonds_to_the_centre": [{"donor": "phosphoryl O of HPO₄", "B3LYP-D4_lengths_Å": [2.081], "ωB97M-V_bond_orders": [0.47]}, {"donor": "OH", "B3LYP-D4_lengths_Å": [2.018, 2.021, 2.023], "ωB97M-V_bond_orders": [0.61, 0.6, 0.6]}, {"donor": "H₂O", "B3LYP-D4_lengths_Å": [2.253, 2.261], "ωB97M-V_bond_orders": [0.3, 0.3]}], "ωB97M-V_charges_e": {"Sn": 1.96, "HPO₄": -1.42, "OH, on average": -0.58, "H₂O, on average": 0.1}, "the_ligands'_movable_protons_are_on": {"phosphoryl O": 1}, "most_positive_proton": {"on": "O", "ωB97M-V_charge_e": 0.432, "B3LYP-D4_bond_length_Å": 0.972}, "ωB97M-V_levels_eV": {"highest filled": -10.077, "lowest empty": 0.356}, "ωB97M-V_dipole_D": 6.82, "ωB97M-V_SMD_solvation_energy_kJ_per_mol": -330.1, "CCSD_T1_diagnostic": 0.0141, "B3LYP-D4_zero_point_energy_kJ_per_mol": 304.8, "symmetry_number": 1, "searched": {"relaxations by the learned potential": 220, "constitutions ranked by DFT": 21, "forms that DFT began to relax": 9}, "other_forms": [{"form": "[Sn(H₂PO₄)(OH)₄(H₂O)]⁻", "spin": "singlet", "shape": "octahedral", "donors": {"phosphoryl O of H₂PO₄": 1, "H₂O": 1, "OH": 4}, "the_ligands'_movable_protons_are_on": {"phosphoryl O": 2}, "free_energy_above_it_with_no_outer_waters_kJ_per_mol": {"ωB97M-V": -1.2, "PBE0-D3(BJ)": -0.4, "r²SCAN-D4": -1.8, "LC-ωPBE-D3(BJ)": -0.2}}, {"form": "[Sn(H₂PO₄)(OH)₄]⁻", "spin": "singlet", "shape": "trigonal bipyramidal", "donors": {"phosphoryl O of H₂PO₄": 1, "OH": 4}, "the_ligands'_movable_protons_are_on": {"phosphoryl O": 2}, "free_energy_above_it_with_no_outer_waters_kJ_per_mol": {"ωB97M-V": 4.6, "PBE0-D3(BJ)": 1.7, "r²SCAN-D4": 9.2, "LC-ωPBE-D3(BJ)": 2.0}}], "B3LYP-D4_harmonic_wavenumbers_cm⁻¹": "48 97 101 118 127 144 159 161 170 182 186 196 198 205 230 264 291 303 324 403 407 427 438 481 531 533 540 553 561 691 707 828 831 841 865 928 999 1029 1036 1064 1130 1582 1594 2856 2922 3757 3773 3775 3786 3792 3793", "B3LYP-D4_atoms_Å": "Sn 0.000 0.000 0.000; O -0.947 -1.510 -1.074; P -0.396 -2.945 -1.396; O -1.582 -3.680 -2.198; O 0.830 -2.824 -2.280; O -0.215 -3.727 -0.114; O -0.377 1.429 -1.382; O 1.778 -0.632 -1.246; O 1.313 0.982 1.181; O 0.561 -1.706 1.360; O -1.626 0.346 1.144; H -1.718 -3.335 -3.096; H 1.566 -1.499 -1.731; H 0.315 -2.591 0.932; H 0.273 1.392 -2.101; H 2.590 -0.780 -0.733; H 1.493 1.860 0.809; H 1.507 -1.750 1.578; H -2.393 -0.136 0.798", "forms_compared_with_outer_waters": {"about": "Each is from its own search, and as DFT left it. Their free energies are by ωB97M-V and the learned potential's vibrations, and are unsure by about 10 kJ/mol. ", "forms": [{"form": "[Sn(HPO₄)(OH)₃(H₂O)₂]⁻", "spin": "singlet", "shape": "octahedral", "donors": {"phosphoryl O of HPO₄": 1, "OH": 3, "H₂O": 2}, "the_ligands'_movable_protons_are_on": {"phosphoryl O": 1}, "free_energy_kJ_per_mol": 0}, {"form": "[Sn(H₂PO₄)(OH)₄(H₂O)]⁻", "spin": "singlet", "shape": "octahedral", "donors": {"phosphoryl O of H₂PO₄": 1, "H₂O": 1, "OH": 4}, "the_ligands'_movable_protons_are_on": {"phosphoryl O": 2}, "free_energy_kJ_per_mol": 1}]}, "its_clusters_with_outer_waters": [{"hydrogen_bonds_given_to_the_outer_waters": 5, "hydrogen_bonds_taken_from_them": 8, "ωB97M-V_charge_on_them_e": -0.18, "B3LYP-D4_bonds_to_the_centre_Å": {"phosphoryl O of HPO₄": [2.063], "OH": [2.032, 2.04, 2.046], "H₂O": [2.173, 2.217]}, "ωB97M-V_chemical_potential_less_that_with_no_outer_waters_kJ_per_mol": -32.2}], "the_first_cluster's_B3LYP-D4_atoms_Å": "Sn 0.000 0.000 0.000; O -0.559 -1.373 -1.435; P -0.082 -2.846 -1.652; O -0.950 -3.380 -2.860; O 1.383 -2.860 -2.073; O -0.338 -3.654 -0.387; O 0.132 1.527 -1.346; O 2.038 -0.644 -0.590; O 0.904 0.996 1.542; O -0.075 -1.708 1.341; O -1.950 0.344 0.458; H -1.936 -3.096 -2.810; H 2.058 -1.504 -1.079; H -0.167 -2.568 0.825; H 0.909 1.434 -1.953; H 2.706 -0.628 0.148; H 0.927 1.953 1.324; H 0.595 -1.840 2.081; H -2.084 1.253 0.766; O -3.409 -2.624 -2.725; H -3.446 -1.703 -2.355; H -3.858 -3.195 -2.054; O 0.795 3.585 0.303; H 0.500 2.950 -0.401; H 0.002 4.091 0.534; O -4.520 -4.254 -0.817; H -3.720 -4.768 -0.532; H -5.128 -4.914 -1.183; O 3.153 -4.232 -0.492; H 2.688 -4.385 0.343; H 2.493 -3.764 -1.057; O -2.223 -5.531 -0.118; H -1.516 -4.836 -0.213; H -2.193 -5.797 0.813; O 2.169 1.355 -3.201; H 3.034 1.456 -2.775; H 2.156 0.420 -3.528; O 0.772 0.458 4.168; H 1.439 1.012 4.600; H 0.782 0.734 3.211; O 2.002 -1.208 -4.132; H 2.816 -1.541 -4.536; H 1.797 -1.842 -3.396; O 3.431 -0.070 1.603; H 2.597 0.448 1.734; H 4.114 0.590 1.413; O -1.805 1.499 -3.240; H -2.089 2.415 -3.377; H -1.104 1.548 -2.534; O 1.537 -2.026 3.398; H 1.158 -2.704 3.977; H 1.323 -1.160 3.832; O -3.548 -0.066 -1.741; H -3.031 0.026 -0.902; H -3.032 0.494 -2.366"}, {"species": "[Sn(HPO₄)(OH)(H₂O)]⁻", "spin": "singlet", "coordination_number": 3, "shape": "distorted trigonal pyramidal", "bonds_to_the_centre": [{"donor": "phosphoryl O of HPO₄", "B3LYP-D4_lengths_Å": [2.144], "ωB97M-V_bond_orders": [0.52]}, {"donor": "OH", "B3LYP-D4_lengths_Å": [2.107], "ωB97M-V_bond_orders": [0.6]}, {"donor": "H₂O", "B3LYP-D4_lengths_Å": [2.352], "ωB97M-V_bond_orders": [0.33]}], "ωB97M-V_charges_e": {"Sn": 1.14, "HPO₄": -1.64, "OH": -0.55, "H₂O": 0.04}, "the_ligands'_movable_protons_are_on": {"phosphoryl O": 1}, "most_positive_proton": {"on": "O", "ωB97M-V_charge_e": 0.418, "B3LYP-D4_bond_length_Å": 0.972}, "ωB97M-V_levels_eV": {"highest filled": -9.424, "lowest empty": 0.802}, "ωB97M-V_dipole_D": 20.81, "ωB97M-V_SMD_solvation_energy_kJ_per_mol": -360.2, "CCSD_T1_diagnostic": 0.0161, "B3LYP-D4_zero_point_energy_kJ_per_mol": 167.6, "symmetry_number": 0.5, "searched": {"relaxations by the learned potential": 220, "constitutions ranked by DFT": 31, "forms that DFT began to relax": 9}, "other_forms": [{"form": "[Sn(H₂PO₄)(OH)₂]⁻", "spin": "singlet", "shape": "trigonal pyramidal", "donors": {"phosphoryl O of H₂PO₄": 1, "OH": 2}, "the_ligands'_movable_protons_are_on": {"phosphoryl O": 2}, "free_energy_above_it_with_no_outer_waters_kJ_per_mol": {"ωB97M-V": -4.3, "PBE0-D3(BJ)": -5.5, "r²SCAN-D4": -7.4, "LC-ωPBE-D3(BJ)": -4.8}}, {"form": "[Sn(HPO₄)(OH)]⁻", "spin": "singlet", "shape": "trigonal pyramidal", "donors": {"phosphoryl O of HPO₄": 2, "OH": 1}, "the_ligands'_movable_protons_are_on": {"phosphoryl O": 1}, "free_energy_above_it_with_no_outer_waters_kJ_per_mol": {"ωB97M-V": 3.8, "PBE0-D3(BJ)": 9.1, "r²SCAN-D4": 10.0, "LC-ωPBE-D3(BJ)": 6.0}}], "B3LYP-D4_harmonic_wavenumbers_cm⁻¹": "42 86 128 147 191 205 228 239 282 382 400 438 445 496 522 538 665 702 801 818 885 997 1082 1146 1292 1583 2609 3094 3778 3801", "B3LYP-D4_atoms_Å": "Sn 0.000 0.000 0.000; O -0.671 0.791 1.877; P -0.384 0.215 3.314; O -1.035 -1.268 3.289; O 1.128 0.068 3.485; O -1.088 0.989 4.389; O -0.545 -1.879 0.783; O 2.064 -0.152 1.119; H -0.176 -2.644 0.315; H 2.507 -1.006 0.982; H -0.854 -1.702 2.403; H 1.806 -0.106 2.115", "forms_compared_with_outer_waters": {"about": "Each is from its own search, and as DFT left it. Their free energies are by ωB97M-V and the learned potential's vibrations, and are unsure by about 10 kJ/mol. ", "forms": [{"form": "[Sn(HPO₄)(OH)(H₂O)]⁻", "spin": "singlet", "shape": "trigonal pyramidal", "donors": {"phosphoryl O of HPO₄": 1, "OH": 1, "H₂O": 1}, "the_ligands'_movable_protons_are_on": {"phosphoryl O": 1}, "free_energy_kJ_per_mol": 0}, {"form": "[Sn(H₂PO₄)(OH)₂]⁻", "spin": "singlet", "shape": "trigonal pyramidal", "donors": {"phosphoryl O of H₂PO₄": 1, "OH": 2}, "the_ligands'_movable_protons_are_on": {"phosphoryl O": 2}, "free_energy_kJ_per_mol": 7}, {"form": "[Sn(H₂PO₄)(OH)₂(H₂O)]⁻", "spin": "singlet", "shape": "seesaw", "donors": {"phosphoryl O of H₂PO₄": 1, "OH": 2, "H₂O": 1}, "the_ligands'_movable_protons_are_on": {"phosphoryl O": 2}, "free_energy_kJ_per_mol": 25}]}, "its_clusters_with_outer_waters": [{"hydrogen_bonds_given_to_the_outer_waters": 2, "hydrogen_bonds_taken_from_them": 8, "ωB97M-V_charge_on_them_e": -0.38, "B3LYP-D4_bonds_to_the_centre_Å": {"phosphoryl O of HPO₄": [2.172], "OH": [2.12], "H₂O": [2.345]}, "ωB97M-V_chemical_potential_less_that_with_no_outer_waters_kJ_per_mol": -8.2}], "the_first_cluster's_B3LYP-D4_atoms_Å": "Sn 0.000 0.000 0.000; O -0.558 1.028 1.830; P -0.246 0.583 3.289; O -0.863 -0.904 3.407; O 1.273 0.466 3.461; O -0.925 1.446 4.319; O -0.680 -1.741 1.000; O 2.083 -0.184 1.060; H -0.189 -2.568 0.778; H 2.442 -1.112 1.133; H -0.778 -1.387 2.504; H 1.900 0.086 2.015; O 3.526 3.676 2.674; H 3.301 3.129 3.457; H 3.604 3.041 1.929; O 0.029 -2.548 5.521; H 0.179 -1.919 6.267; H -0.375 -1.998 4.818; O 2.419 -1.919 4.195; H 1.679 -2.345 4.683; H 2.040 -1.036 3.968; O 0.512 1.791 6.608; H 1.391 1.972 6.213; H -0.067 1.688 5.811; O 2.796 2.086 4.917; H 3.562 1.567 5.205; H 2.247 1.459 4.370; O 0.847 -4.000 0.447; H 1.639 -3.638 0.914; H 0.578 -4.772 0.967; O -3.668 1.667 3.876; H -2.700 1.672 4.057; H -3.837 0.729 3.642; O -3.372 -1.899 0.696; H -3.629 -2.817 0.519; H -2.380 -1.914 0.761; O 2.899 -2.674 1.670; H 2.755 -2.503 2.645; H 3.828 -2.930 1.572; O 0.528 -0.761 7.592; H 1.418 -0.923 7.939; H 0.555 0.170 7.247; O -3.698 -1.121 3.356; H -2.738 -1.072 3.543; H -3.715 -1.400 2.411; O 3.754 1.960 0.442; H 4.666 1.646 0.347; H 3.223 1.147 0.605"}], "run_times": ["a search by a learned potential (OrbMol-v2, with a cheap continuum), with single points and forces by B3LYP-D4 in C-PCM water in PySCF, 2 runs (18 to 19 atoms): 316 to 375 s each on 16 vCPUs (Intel Xeon).", "relaxation of the likeliest forms by B3LYP-D4 in C-PCM water, in PySCF, 2 runs (15 to 19 atoms): 301 to 522 s each on 8 vCPUs (AMD EPYC).", "a search by a learned potential (OrbMol-v2, with a cheap continuum), with single points by B3LYP-D4 in C-PCM water in PySCF (3 atoms): 18 s on 8 vCPUs (AMD EPYC).", "relaxation of the likeliest forms by B3LYP-D4 in C-PCM water, in PySCF (3 atoms): 17 s on 4 vCPUs (AMD EPYC).", "vibrations by B3LYP-D4 in C-PCM water, in PySCF, 3 runs (2 to 9 atoms): 5 to 224 s each on 4 vCPUs (AMD EPYC, Intel Xeon).", "def2-TZVPD single points in PySCF, in four functionals in SMD water, and in ωB97M-V also in C-PCM and a vacuum, 10 runs (2 to 19 atoms): 5 to 626 s each on 4 vCPUs (AMD EPYC, Intel Xeon).", "vibrations by B3LYP-D4 in C-PCM water, in PySCF, 5 runs (12 to 19 atoms): 89 to 457 s each on 16 vCPUs (AMD EPYC).", "a search of outer waters by a learned potential (OrbMol-v2, with a cheap continuum), 5 runs (48 to 55 atoms): 729 to 1,114 s each on 32 vCPUs (AMD EPYC).", "relaxation with outer waters by B3LYP-D4 in C-PCM water, in PySCF, 5 runs (48 to 55 atoms): 536 to 1,407 s each on 16 vCPUs (AMD EPYC, Intel Xeon).", "def2-TZVPD single points in PySCF, in three functionals in SMD water, 2 runs (55 atoms): 822 to 823 s each on 32 vCPUs (AMD EPYC).", "vibrations with outer waters by B3LYP-D4 in C-PCM water, in PySCF, 5 runs (48 to 55 atoms): 1,327 to 3,764 s each on 32 vCPUs (AMD EPYC).", "a search for forms with more bound waters by a learned potential (OrbMol-v2, with a cheap continuum), with single points by B3LYP-D4 in C-PCM water in PySCF (18 atoms): 90 s on 8 vCPUs (AMD EPYC).", "def2-TZVPD single points in PySCF, in three functionals in SMD water, 3 runs (48 to 51 atoms): 765 to 1,757 s each on 16 vCPUs (AMD EPYC, Intel Xeon).", "relaxation by B3LYP-D4 in C-PCM water, in PySCF (2 atoms): 17 s on 4 vCPUs (AMD EPYC).", "ωB97M-V/def2-QZVPPD single point in SMD water, in PySCF (19 atoms): 242 s on 8 vCPUs (AMD EPYC).", "ωB97M-V/def2-QZVPPD single point in SMD water, in PySCF, 3 runs (2 to 12 atoms): 5 to 207 s each on 4 vCPUs (AMD EPYC, Intel Xeon)."]}